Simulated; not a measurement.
{"formula": "ZnSiAs2", "space_group": "I-42d", "property": "refractive index and optical absorption", "method": {"name": "r²SCAN by independent particles, moved to HSE06's gap, without excitons, local fields, phonons or spin–orbit coupling", "program": "dft", "known_error": "In our tests on 54 crystals with direct gaps over 1.2 eV, it missed the refractive index measured below the gap by 3% on average, while Abbe numbers were about a quarter too high, and absorption near the edge was often only half the measured."}, "notes": ["The onsets share the error of HSE06's gap. In our tests on 150 semiconductors to which it gave 1 to 4 eV, HSE06 missed the measured gap by 0.3 eV on average, and was up to about 1 eV too narrow in ionic ones.", "The remaining notes are on the crystal's structure and ground state.", "The gap in r²SCAN is typically 20 to 30% too narrow, by our tests."], "caution": "Some of these results are doubtful; see the notes after them.", "values": {"refractive_index_at_long_wavelengths": 3.22, "electronic_permittivity": 10.4, "refractive_index_at_589_nm": 3.77, "refractive_index_at_589_nm_by_polarisation": {"across c": 3.75, "along c": 3.82}, "birefringence_at_long_wavelengths": 0.021, "birefringence_at_589_nm": 0.069, "abbe_number": null, "onset_of_direct_absorption_at_1_per_μm_eV": 2.16, "onset_above_band_gap_eV": 0.39, "onset_of_direct_absorption_at_10_per_μm_eV": 2.73, "direct_absorption_at_589_nm_per_μm": 0.57, "efficiency_of_an_ideal_solar_cell_0.5_μm_thick_by_direct_absorption_percent": 16.0}, "measured": ["The measured refractive index is 3.2, for light of 11 μm polarised along c, by refraction in a prism (quoted by Durvasula and Murarka, GACIAC HB-84-01, 1984).", "The measured refractive index is 3.173, for light of 11 μm polarised in the basal plane, by refraction in a prism (quoted by Durvasula and Murarka, GACIAC HB-84-01, 1984).", "An index that is measured with visible or near-infrared light lies above its long-wavelength limit, and the more so the nearer the light is to the gap.", "Measured: electronic permittivity 10.475 (along c).", "Measured: electronic permittivity 10.308 (in the basal plane).", "Measured: refractive index 3.19 (chalcopyrite, at 10600 nm).", "Measured: refractive index 3.1685 (at 11500 nm, in the basal plane, 300 K).", "Measured: refractive index 3.1953 (at 11500 nm, along c, 300 K).", "Measured: refractive index 3.2405 (at 2000 nm, in the basal plane, prism).", "Measured: refractive index 3.6201 (at 700 nm, along c).", "Measured: refractive index 3.1 (experimental value quoted from a compilation).", "Measured: refractive index 3.181 (at 10000 nm, in the basal plane).", "Measured: refractive index 3.2692 (at 2000 nm, along c)."], "structure": {"cell": {"a": 5.606, "c": 10.926}, "sites": [["Zn", "4a", 0, 0, 0], ["Si", "4b", 0, 0, 0.5], ["As", "8d", 0.2628, 0.25, 0.125]], "relaxed_in": "r²SCAN", "starting_structure": "a calculated one from the Materials Project"}, "ground_state": {"method": "r²SCAN", "program": "dft", "energy_above_hull_meV_per_atom": 0, "magnetic_order": "none"}, "notes_on_the_results": {"notes": ["Every transition is moved up by 0.34 eV, which makes the least direct gap 1.77 eV, as in HSE06. That is also its band gap.", "The transition across r²SCAN's least direct gap, at Γ, is forbidden or nearly so: its Kane energy 2|p|²/m is under 0.01 eV. The first transition at that point whose mean Kane energy is 1 eV or more lies 0.23 eV higher.", "Direct absorption that is under 1 per μm, but can still matter in a thick piece, begins at the least direct gap of 1.77 eV.", "Some polarisation reaches 1 per μm at 2.05 eV, and at 2.18 eV all of them do, a spread of 0.13 eV. By axis, it is first reached at 2.18 eV across c and 2.05 eV along c.", "Up to 9 eV, the mean ε₂, smoothed, has a peak of 19 at 4.4 eV.", "Light of 589 nm lies above the direct gap, so the index there is the real part of a complex one, which we haven't tested and which can change fast with the wavelength. The mean index rises by 0.5979 from 656 to 486 nm, for an Abbe number of 4.6, which doesn't count, since the crystal absorbs at or near those wavelengths.", "Sunlight (AM1.5G) offers 20.5 mA/cm² above the band gap of 1.77 eV, of which a film 500 nm thick on a mirror, with no reflection at its front, absorbs 11.9. With only the radiative loss of a perfect absorber with that gap, a film's efficiency would be 16.0%.", "Spin–orbit coupling, which is left out, narrows the band gap by 0.06 eV, and may move the onsets by as much."]}, "run_times": {"this_property": ["HSE06 single point with band energies (8 atoms, 5×5×5 k-mesh, bands at 3 k-points): 1.8 min on 16 vCPUs (Intel Xeon).", "r²SCAN single point with independent-particle optics, 2 runs (8 atoms, 5×5×5 k-mesh): 12 s (1 k-point for the optics, 13 empty bands) and 1.7 min (33 empty bands) on 4 vCPUs.", "Together these used 36 vCPU-minutes."]}}